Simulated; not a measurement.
{"formula": "C8H5NO8U", "space_group": "C2/c", "property": "electric field gradients and quadrupole couplings", "method": {"name": "r²SCAN+rVV10", "program": "dft", "known_error": "In our tests on 74 crystals, 83 quadrupole couplings of various elements lay typically 10% from the measured ones, and within 25% four times in five, though small ones can be far off."}, "notes": ["The gradients are for atoms at rest. Vzz is the tensor's principal value of largest size. A coupling is the size of eQVzz/h, for the isotope's tabulated quadrupole moment Q (Stone, IAEA, INDC(NDS)-0833, 2021). A site's number counts its element's sites in the structure's order. The gradients are calculated with harder PAW data than usual, which can change the gradients at elements other than U by about a tenth.", "Spin–orbit coupling is left out, which can move the gradients at and beside U. In our tests it moved some heavy elements' by next to nothing, and Bi's in Bi₂Se₃ by over half.", "Our tests had no ²H, and no ¹⁴N in a molecule. Where water or a CH₃, NH₃ or NH₄ group turns, a measured coupling is an average, and can be far smaller.", "The remaining notes are on the crystal's structure and ground state.", "Where empty 5f levels set the gap, that in r²SCAN+rVV10 can be far narrower than a hybrid functional's, and we haven't tested it against measurement.", "With spin–orbit coupling a gap in r²SCAN+rVV10 is usually too narrow, so it needn't be nearer the real one than the gap without."], "caution": "Some of these results are doubtful; see the notes after them.", "structure": {"cell": {"a": 10.338, "b": 11.804, "c": 8.694, "beta": 106.49}, "sites": [["N", "4e", 0, 0.0277, 0.25], ["H", "4e", 0, 0.9405, 0.25], ["H", "8f", 0.2068, 0.0292, 0.3532], ["H", "8f", 0.215, 0.2432, 0.3531], ["U", "4e", 0, 0.6258, 0.25], ["C", "4e", 0, 0.2574, 0.25], ["C", "4e", 0, 0.3843, 0.25], ["C", "8f", 0.1183, 0.0817, 0.308], ["C", "8f", 0.1205, 0.1985, 0.3082], ["C", "8f", 0.2219, 0.1921, 0.9691], ["O", "8f", 0.0711, 0.3658, 0.5868], ["O", "8f", 0.1101, 0.4362, 0.2713], ["O", "8f", 0.1184, 0.192, 0.8509], ["O", "8f", 0.2171, 0.392, 0.9579]], "relaxed_in": "r²SCAN+rVV10", "starting_structure": "a measured one from the Crystallography Open Database"}, "values": {"sites": {"N": {"Vzz_1e21_V_per_m2": 1.6, "asymmetry": 0.46, "isotope": "14N", "quadrupole_coupling_size_MHz": 0.793, "highest_NQR_line_MHz": 0.687}, "H1": {"Vzz_1e21_V_per_m2": 2.68, "asymmetry": 0.1, "isotope": "2H", "quadrupole_coupling_size_MHz": 0.185, "highest_NQR_line_MHz": 0.143}, "H2": {"Vzz_1e21_V_per_m2": 2.55, "asymmetry": 0.09, "isotope": "2H", "quadrupole_coupling_size_MHz": 0.176, "highest_NQR_line_MHz": 0.136}, "H3": {"Vzz_1e21_V_per_m2": 2.72, "asymmetry": 0.02, "isotope": "2H", "quadrupole_coupling_size_MHz": 0.188, "highest_NQR_line_MHz": 0.142}, "U": {"Vzz_1e21_V_per_m2": 92.5, "asymmetry": 0.08, "Vzz_axis": "towards a neighbouring O"}, "C1": {"Vzz_1e21_V_per_m2": 4.63, "asymmetry": 0.2}, "C2": {"Vzz_1e21_V_per_m2": 4.45, "asymmetry": 0.02}, "C3": {"Vzz_1e21_V_per_m2": -4.25, "asymmetry": 0.95}, "C4": {"Vzz_1e21_V_per_m2": 3.99, "asymmetry": 0.16}, "C5": {"Vzz_1e21_V_per_m2": 4.61, "asymmetry": 0.09}, "O1": {"Vzz_1e21_V_per_m2": 0.59, "asymmetry": 0.71, "isotope": "17O", "quadrupole_coupling_size_MHz": 0.363, "highest_NQR_line_MHz": 0.101}, "O2": {"Vzz_1e21_V_per_m2": -8.87, "asymmetry": 0.82, "isotope": "17O", "quadrupole_coupling_size_MHz": 5.49, "highest_NQR_line_MHz": 1.49}, "O3": {"Vzz_1e21_V_per_m2": -10.9, "asymmetry": 0.63, "isotope": "17O", "quadrupole_coupling_size_MHz": 6.73, "highest_NQR_line_MHz": 1.89}, "O4": {"Vzz_1e21_V_per_m2": -11.2, "asymmetry": 0.53, "isotope": "17O", "quadrupole_coupling_size_MHz": 6.92, "highest_NQR_line_MHz": 1.98}}}, "ground_state": {"method": "r²SCAN+rVV10", "program": "dft", "energy_above_hull_meV_per_atom": 162, "magnetic_order": "none"}, "notes_on_the_results": {"notes": ["Where the asymmetry is near 1, Vzz's sign and axis say little.", "The remaining notes are on the crystal's structure and ground state.", "Its volume ends 6% smaller than in the measured structure from which it began. The calculation leaves out thermal and zero-point expansion."]}, "run_times": {"this_property": ["r²SCAN+rVV10 single point with electric field gradients (46 atoms, 100 k-points, 800 eV cutoff): 93 s on 16 vCPUs (AMD EPYC)."]}}